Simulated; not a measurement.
{"material": "amorphous As₂₀Ge₂₀Se₃₃Te₂₇", "nominal_atomic_percent": {"As": 20.0, "Ge": 20.0, "Se": 33.0, "Te": 27.0}, "how_its_cells_were_made": "A learned potential (a NEP) cooled 6 melts of about 100 atoms (starting temperature 1200 K) at 0.7 K/ps, under 0.3 GPa, and another, PET-MAD, annealed them. VASP, in r²SCAN+rVV10 without spin, then relaxed each glass's atoms and volume at 0 K. The melts were cooled under a load, which was chosen to bring six trial glasses near their measured densities. So fast a quench leaves more disorder than a real glass has, and the composition may really crystallise or unmix.", "cell": "Number 6 of 6. One cell's values scatter about the glass's.", "atoms_in_the_cell": {"As": 20, "Ge": 20, "Se": 33, "Te": 27}, "structure": {"method": "A learned potential's quench, last relaxed in r²SCAN+rVV10 by our DFT code.", "cubic_cell_side_angstrom": 14.574, "positions_angstrom": {"As": [[13.35, 9.94, 11.35], [7.47, 10.1, 11.89], [0.11, 11.94, 4.12], [1.56, 13.7, 5.1], [9.25, 12.31, 5.53], [0.96, 11.9, 8.31], [9.98, 2.68, 7.63], [10.21, 10.37, 13.97], [3.58, 4.49, 4.77], [11.32, 10.75, 5.98], [4.18, 10.13, 9.37], [6.1, 7.95, 14.52], [6.87, 3.43, 9.56], [4.7, 5.92, 14.06], [3.22, 8.03, 1.79], [6.51, 1.46, 11.07], [13.2, 4.55, 6.56], [8.62, 10.89, 8.47], [4.31, 5.78, 1.9], [10.84, 10.03, 11.57]], "Ge": [[11.08, 4.18, 5.14], [8.49, 14.11, 13.85], [4.87, 1.07, 4.23], [3.32, 10.58, 5.9], [1.04, 4.28, 8.24], [12.72, 2.25, 13.54], [1.43, 6.84, 2.91], [12.89, 0.68, 4.45], [12.51, 7.39, 4.33], [8.3, 6.81, 14.24], [0.67, 6.73, 11.08], [4.35, 13.25, 12.11], [1.38, 0.36, 2.97], [3.1, 3.27, 6.84], [4.29, 12.38, 0.42], [7.0, 3.49, 5.9], [12.28, 13.32, 13.28], [7.18, 13.23, 2.44], [12.9, 2.41, 9.59], [14.06, 5.47, 14.29]], "Se": [[14.17, 1.91, 2.89], [6.39, 2.84, 3.71], [0.68, 2.25, 9.66], [11.59, 0.91, 8.21], [13.06, 6.95, 6.61], [8.33, 1.68, 12.57], [5.74, 13.44, 4.34], [6.46, 11.49, 0.95], [7.52, 0.65, 1.32], [7.32, 9.28, 9.64], [14.3, 8.45, 3.2], [2.28, 6.04, 9.48], [1.1, 4.93, 1.45], [3.33, 11.34, 13.05], [5.08, 4.89, 6.77], [9.22, 3.74, 9.65], [11.56, 2.08, 11.48], [5.59, 8.71, 12.28], [4.22, 8.84, 7.36], [11.99, 5.39, 3.23], [1.81, 10.3, 9.85], [13.32, 7.88, 10.08], [12.34, 4.62, 8.82], [4.18, 1.13, 6.54], [12.07, 4.2, 0.14], [12.51, 12.94, 3.89], [0.97, 13.34, 1.25], [9.24, 12.18, 3.12], [0.25, 4.64, 12.2], [3.34, 1.64, 2.51], [11.4, 0.52, 0.05], [4.25, 0.06, 14.04], [1.86, 6.13, 5.16]], "Te": [[7.75, 1.31, 7.14], [8.78, 5.38, 5.7], [2.65, 11.61, 2.31], [8.96, 6.34, 11.82], [4.46, 9.3, 3.7], [13.2, 11.95, 9.52], [3.22, 14.14, 9.92], [12.39, 11.37, 0.43], [10.56, 1.8, 4.14], [6.88, 12.72, 11.58], [13.73, 8.03, 14.09], [10.7, 9.2, 3.94], [0.58, 1.45, 13.72], [14.46, 0.5, 6.53], [6.47, 5.74, 10.76], [14.47, 13.96, 11.94], [5.99, 3.66, 14.18], [7.31, 10.69, 6.19], [6.55, 6.72, 2.98], [10.42, 8.03, 0.6], [10.46, 9.15, 7.88], [0.38, 10.25, 6.26], [4.35, 2.69, 12.09], [1.67, 8.19, 12.99], [4.74, 12.51, 8.27], [8.2, 4.96, 1.53], [10.51, 12.62, 11.42]]}}, "density": {"method": "The volume that VASP's r²SCAN+rVV10 gave after the learned potential's quench.", "known_error": "It was about 4% under the measured density in 32 chalcogenide glasses and films.", "g_per_cm3": 4.83}, "thermal_conductivity": {"method": "Calculated by the harmonic theory of Allen and Feldman, in r²SCAN+rVV10 without spin, by our plane-wave PAW DFT code. That relaxed the cell's atoms again at its volume, to 0.003 eV/Å, and found its force constants by perturbation theory, at 300 eV and Γ. They were interpolated to 4×4×4 wavevectors, with the long-ranged forces of the Born charges. A mode's diffusivity sums its couplings to the others by the heat flux, and we gave that sum's delta function a Gaussian's standard deviation of 0.35 meV, which is four spacings of the lower half of the modes. The modes have Bose–Einstein statistics, and the structure is frozen at every temperature. Anharmonicity, the long free paths of sound waves, any electrons' heat and a film's interfaces are left out.", "known_error": "It usually reads low, and it failed its check on changes. For about 35 chalcogenide glasses and films at room temperature, it gave a median of about 0.75 of the measured value, and 0.6 to 1.15 for eight in ten. Most bulk selenides read about 0.7, as did Ge₂Sb₂Te₅, the best-measured film, while one laboratory's films and two Te-rich glasses mostly read high. It followed the changes among bulk Ge–Ga–Se glasses, but among like tellurides it did worse than assuming none. Other temperatures are unchecked, and many such glasses soften or crystallise below 600 K.", "at_300_k_w_per_m_k": 0.139, "along_x_y_and_z_at_300_k_w_per_m_k": [0.139, 0.133, 0.145], "by_temperature_w_per_m_k": {"100 K": 0.128, "150 K": 0.134, "200 K": 0.137, "250 K": 0.138, "300 K": 0.139, "400 K": 0.14, "500 K": 0.14, "600 K": 0.141}}, "dielectric_response": {"method": "Perturbation theory in r²SCAN+rVV10 by our DFT code, on one shifted k-point, with the ions' part from the harmonic modes at Γ. One soft mode can dominate that part in a cell.", "known_error": "These weren't checked against measurements, and defect levels in a quenched cell's gap can inflate them. In 99 chalcogenide cells the electronic constant was a median 6% above that of a method in VASP, and the static one 9%. In this cell, the program warned that the k-points may be too few for this response.", "electronic_dielectric_constant": 10.5, "static_dielectric_constant": 15.5, "mean_born_charges_e": {"As": 1.0, "Ge": 2.32, "Se": -1.44, "Te": -0.7}}, "run_times": ["r²SCAN+rVV10 relaxation, perturbation theory with a field and Allen–Feldman sums in our DFT code (100 atoms): 1,143 s on 16 vCPUs (AMD EPYC)."]}